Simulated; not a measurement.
{"formula": "AgBiSeF2", "space_group": "Cmcm", "property": "elastic stiffness", "method": {"name": "r²SCAN, from the stresses under small strains with the atoms relaxed, at 0 K", "program": "dft", "known_error": "In our tests of r²SCAN on semiconductors and insulators without moments, the bulk modulus was typically 6% from the measured one (167 crystals), and the shear modulus 4%, mostly too high (57)."}, "notes": ["The values leave out spin–orbit coupling.", "The remaining notes are on the crystal's structure and ground state.", "r²SCAN puts Cu's and Ag's filled d levels too high, so such a compound's gap is typically 1 to 2 eV too narrow, and can close.", "With spin–orbit coupling a gap in r²SCAN is usually too narrow, so it needn't be nearer the real one than the gap without."], "caution": "Some of these results are doubtful; see the notes after them.", "structure": {"cell": {"a": 3.932, "b": 15.316, "c": 7.216}, "sites": [["Ag", "4a", 0, 0, 0], ["Bi", "4c", 0, 0.2597, 0.25], ["Se", "4c", 0, 0.8921, 0.25], ["F", "8f", 0, 0.3001, 0.5636]], "relaxed_in": "r²SCAN", "starting_structure": "a calculated one from the Open Quantum Materials Database"}, "values": {"bulk_modulus_GPa": null, "shear_modulus_GPa": null, "young_modulus_GPa": null, "poisson_ratio": null, "elastically_stable": null, "elastic_constants_GPa": null, "density_g_per_cm3": 6.63}, "ground_state": {"method": "r²SCAN", "program": "dft", "energy_above_hull_meV_per_atom": 104, "magnetic_order": "none"}, "notes_on_the_results": {"notes": ["A strain of about 1% moves atoms by up to 0.17 Å, too far for the stresses to be taken as linear in it, so there are no reliable elastic constants. The crystal is very soft along that motion, or unstable. Atoms of the site Bi move furthest, one of them roughly along a, under the strain ε₃ = +1%, ε₆ = −1.5% (x along a and y in the plane of a and b).", "A linear fit to the stresses all the same gives, in GPa, C₁₁ = 79.0, C₁₂ = 19.5, C₁₃ = 33.2, C₂₂ = 41.2, C₂₃ = 29.3, C₃₃ = 94.1, C₄₄ = 28.6, C₅₅ = 18.6, C₆₆ = −21.4 (atoms relaxed under strains of about 1%, x along a and y in the plane of a and b). By those the crystal would be mechanically unstable, but such a fit can't show that it is. These numbers may be far off, and don't count as results."]}, "run_times": {"this_property": ["r²SCAN relaxation in a fixed cell for the elastic constants, 6 runs (10 atoms, 80 k-points): from 9 s (5 steps) to 16 s (7 steps) on 16 vCPUs (AMD EPYC), summing to 74 s."]}}